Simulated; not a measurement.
{"formula": "PrMg2Ni9", "space_group": "R-3m", "property": "plasma frequency and Fermi velocity", "method": {"name": "r²SCAN", "program": "Our DFT code and BoltzTraP2 26.3.1", "known_error": "In our tests on 28 metals, its plasma frequencies missed the measured ones by 13% in the median and were mostly too high, most of all in the magnets Fe and FeSn, at 1.7 and 2.6 times the measured."}, "notes": ["BoltzTraP2 interpolated the bands from 1030 irreducible k-points. The sums over the Fermi surface are at 300 K, without spin–orbit coupling. The plasma frequency is Drude's, unscreened. All electrons are taken to have one mean free path λ, which isn't calculated. Correlations that make electrons heavier are left out.", "These are the figures of the magnetic order that is given, and can change much with that order.", "The remaining notes are on the crystal's structure and ground state.", "Pr is calculated as trivalent, with its 4f electrons held in the core, so their moment and levels are left out. Its PAW file is pslibrary's, regenerated with an added f projector that was set by agreement with VASP."], "caution": "The crystal's structure or ground state is in some doubt; see the notes after the results.", "values": {"plasma_frequency_eV": 3.23, "rms_fermi_velocity_1e5_m_per_s": 2.81, "resistivity_times_mean_free_path_1e-16_ohm_m2": 15.1, "lowest_plasma_frequency_eV": 2.92, "highest_plasma_frequency_eV": 3.38, "resistivity_times_mean_free_path_along_best_axis_1e-16_ohm_m2": 14.1, "resistivity_times_mean_free_path_along_worst_axis_1e-16_ohm_m2": 17.7, "spin_polarisation_of_current_percent": 19}, "structure": {"cell": {"a": 4.863, "c": 23.447}, "sites": [["Pr", "3a", 0, 0, 0], ["Mg", "6c", 0, 0, 0.1448], ["Ni", "3b", 0, 0, 0.5], ["Ni", "6c", 0, 0, 0.3337], ["Ni", "18h", 0.1653, 0.8347, 0.2483]], "relaxed_in": "r²SCAN", "starting_structure": "a calculated one from the Materials Project"}, "ground_state": {"method": "r²SCAN", "program": "our DFT code", "energy_above_hull_meV_per_atom": 4, "magnetic_order_without_4f_moments": "ferromagnetic"}, "notes_on_the_results": {"notes": ["The plasma frequency is 3.38 eV in the ab plane and 2.92 along c, with a root mean square of 3.23.", "The resistivity times λ is 14.1 × 10⁻¹⁶ Ω m² in the ab plane and 17.7 along c, with a harmonic mean of 15.1.", "The mean plasma frequency is 2.50 eV for the majority spin and 2.05 eV for the minority spin, which add in squares. In these sums the two spins have 0.16 and 0.52 states per eV and atom, with root-mean-square velocities of 4.51 and 2.03 × 10⁵ m/s. With one relaxation time, the current's spin polarisation is 19%, in favour of the majority spin.", "The remaining notes are on the crystal's structure and ground state.", "DFT often gives a metal weak moments, outside its 4f shells, that the real one lacks, so this one's may not be real."]}, "run_times": {"this_property": ["Our DFT code, r²SCAN single point with band energies, 9 runs (12 atoms, 784 k-points, spin-polarised): from 33 s (bands at 320 k-points) to 52 s (bands at 396 k-points) on 16 vCPUs (AMD EPYC), summing to 6.2 min.", "BoltzTraP2, band interpolation and Boltzmann transport, 4 runs (12 atoms, 22 bands): from 6 s (58 irreducible k-points) to 13 s (1,030 irreducible k-points) on 4 vCPUs (Intel Xeon), summing to 32 s.", "Together these used 1.7 vCPU-hours."]}}